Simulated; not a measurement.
{"property": "adsorption energy", "adsorbate": "H2S", "adsorbate_name": "hydrogen sulfide", "adsorbate_formula": "H2S", "surface": "bare Ir(111)", "series": ["Adsorption of the hydrides of Si, P, S and Cl on bare Ir(111), changing the element", "Adsorption of the hydrides of group 16 on bare Ir(111), changing the element", "Adsorption of H2S and the thiols, RSH, on bare Ir(111), changing the group R", "Adsorption of H2S on the close-packed faces of bare metals, changing the metal"], "definition": "The energy of the slab with one adsorbate, less those of the relaxed clean slab and the free adsorbate, so that a negative one means binding. It has no zero-point, thermal or spin–orbit term.", "method": "Plane-wave PAW DFT, with a dipole correction and Gaussian smearing of 0.2 eV, extrapolated to none. r²SCAN+rVV10 relaxed the slabs at a cutoff of 570 eV with a shifted 2×2 mesh, and their energies are single points with a shifted 3×3 mesh. rev-vdW-DF2, vdW-DF2 and RPBE each relaxed the lowest structure and its references again, with no search of its own (so a looser form may be lower in it) and with the slab scaled to its own lattice, at 510 eV (570 for vdW-DF2). The free adsorbate is in a box, at Γ with 0.01 eV of smearing. The DFT code's cutoffs are the middle of a smooth edge, and its single points have its search for lower electronic states. The slab's runs have no spin.", "slab": "The slab was cut from the bulk crystal, with 4 atomic layers. The lowest 2 are held at the bulk's places. Its cell has 64 Ir, and one adsorbate on one side, which is 0.98 per nm².", "search": "The learned potential PET-MAD with D3 and another learned potential proposed poses from 208 starts and 24 further moves. DFT took a few steps in 10 trials, and went on to relax 5. The search was for the whole molecule, and didn't look for its reactions, whose products may lie much lower. Starts were put in contact, so a barrier may lie between the gas and a structure here.", "known_errors": "Against 16 measured energies of NH₃ and small organic molecules on Cu, Ag, Au and Pt, r²SCAN+rVV10 failed our check. It missed them by 0.22 eV on average (31% of their mean), always binding too strongly, and changes between like cases by 0.22 eV (42%). The other methods' errors in the energies were 11% in rev-vdW-DF2, 34% in vdW-DF2 and 55% in RPBE (4 cases). Against the RPA on its own structures, on Cu, Ru, Mo and TiN, r²SCAN+rVV10 bound molecules more strongly by 0.42 eV on average (44%, in 38 cases), and atoms and radicals by 0.45 eV (12%, in 17). rev-vdW-DF2 did so by 21% and 13%. In 70 random cases, two searches that were at least as thorough as this one differed by over 0.05 eV in five (by up to 1.2 eV, or about 50%), and in a sixth only one of them found a minimum with the molecule whole. So a lower structure is missed in a few per cent or more. In 25 cases, 1.3 to 2 times the area moved the energy by 0.02 eV on average (1%), and 0.19 at most. On ten metallic faces two more held layers moved CO's and O's energies by 0.06 eV on average (2%), and by 0.13 at most. ", "adsorption_energy_eV": {"r²SCAN+rVV10": -1.22}, "lower_product_from_another_start": {"about": "So in r²SCAN+rVV10 the whole adsorbate is at best metastable. The barrier to this wasn't calculated and may be high, and other products may lie lower.", "binding": "It is split into S (bonded to the surface's Ir) and 2 × H (bonded to the surface's Ir). Within the adsorbate 2 S–H bonds opened.", "energy_from_the_same_zero_eV": {"r²SCAN+rVV10": -3.14}}, "log10_of_the_desorption_rate_per_s": {"about": "Only an estimate, which takes the binding energy for the barrier. Its prefactor of 1e15 per second is assumed, and could be off by two or three powers of ten. Each 0.1 eV of error in the energy is about another, and r²SCAN+rVV10 mostly binds too strongly, so the true rate is probably higher, and may lie outside the range. A reaction may come first.", "150 °C": {"r²SCAN+rVV10": 0, "range_over_the_functionals": [0, 9]}, "300 °C": {"r²SCAN+rVV10": 4, "range_over_the_functionals": [4, 11]}}, "in_r²SCAN+rVV10": {"geometry": {"about": "A bond here is a distance within 0.4 Å of the sum of two covalent radii, or 0.3 Å with H.", "binding": "Its S is bonded to 1 Ir of the surface.", "bonds_to_the_surface": {"adsorbate S (which had bonds to 2 H) to surface Ir": {"ang": [2.32], "bond_index_ICOBI": [0.49]}}, "height_of_its_lowest_S_over_the_outermost_Ir_ang": 2.43, "its_most_changed_bonds_free_and_adsorbed_ang": {"S–H": [[1.341, 1.356], [1.341, 1.356]]}, "angles_free_and_adsorbed_deg": {"at its bonded S": [[91.9], [91.6]]}, "largest_move_in_the_slab_but_for_H_ang": {"Ir": 0.11}, "shortest_distance_to_its_periodic_images_ang": 8.9}, "parts_of_the_energy_eV": {"straining_the_slab": 0.1, "straining_the_adsorbate": 0.01, "joining_the_two_in_those_shapes": -1.33}, "rVV10's_term_within_the_whole_eV": -0.25, "bader_charges_e": {"net_on_the_adsorbate's_atoms": 0.22, "at_its_closest_bonds_before_and_after": {"adsorbate S (which had bonds to 2 H)": [0.06, 0.17], "surface Ir": [-0.07, 0.0]}}, "dipole_of_the_free_adsorbate_debye": 1.01, "work_function_clean_and_covered_eV": [5.63, 4.83], "d_band_centre_of_the_clean_site_from_the_fermi_level_eV": {"Ir": -2.32}, "vibrations": {"about": "Harmonic and unscaled. The slab is fixed but for atoms bonded to the adsorbate (unless 6.5 or more times as heavy as their partner), so some modes are partly the slab's. The zero-point change is with all of it fixed. The adsorbed list has only modes with over 12% of their kinetic energy on the adsorbate. Modes against the surface are rough, and those under 100 cm⁻¹ aren't listed.", "free_per_cm": [2717, 2702, 1202], "adsorbed_per_cm": [2554, 2549, 1167, 671, 629, 283, 108], "change_of_zero_point_energy_on_adsorption_eV": 0.09}, "other_relaxed_structures": [{"binding": "Its S is bonded to 2 Ir of the surface.", "closest_bonds": ["adsorbate S (which had bonds to 2 H) to surface Ir, 2.27 Å", "adsorbate S (which had bonds to 2 H) to surface Ir, 2.27 Å"], "energy_from_the_same_zero_eV": -0.94}], "structure": {"about": "In Å, from the slab's nearest atom, with z along the outward normal.", "cell_ang": [[10.844, 0.0, 0.0], [-5.422, 9.391, 0.0], [0.0, 0.0, 24.0]], "adsorbate": ["S 0.00 -0.07 2.32", "H 0.97 0.79 2.69", "H -0.97 0.80 2.69"], "nearest_atoms_of_the_slab": ["Ir 0.00 0.00 0.00", "Ir -1.36 2.37 -0.12", "Ir 1.36 2.37 -0.12", "Ir 2.74 0.00 -0.12", "Ir -2.74 -0.01 -0.12", "Ir -1.37 -2.37 -0.12", "Ir 1.37 -2.37 -0.12", "Ir 4.07 2.35 -0.11", "Ir -4.07 2.35 -0.11", "Ir 0.00 -1.55 -2.26"]}}, "as_the_other_functionals_relaxed_it": {"rev-vdW-DF2": {"lattice_longer_by_percent": 0.6, "bond_from_its_S_to_Ir_ang": 2.34}, "vdW-DF2": {"lattice_longer_by_percent": 4.0, "bond_from_its_S_to_Ir_ang": 2.43}, "RPBE": {"lattice_longer_by_percent": 1.4, "bond_from_its_S_to_Ir_ang": 2.36}}, "orbital_levels_from_the_vacuum_eV": {"about": "An empty level within 1.2 eV of the vacuum is left out.", "r²SCAN+rVV10": {"free_adsorbate": {"highest_filled": -6.54}}}, "runs_below": "They are those on the slab with its adsorbate, and any that ran out of memory. The references' had like inputs, and are left out with their warnings. The first steps were stopped after six on purpose, which the DFT code can call a failure.", "run_times": ["relaxations with a learned potential, and not DFT (67 atoms): 5 s on one shared H100.", "search for poses with the learned potential PET-MAD-S 1.6.0 and D3 (67 atoms): 351 s on 16 vCPUs (AMD EPYC).", "r²SCAN+rVV10 first steps from several poses in the DFT code, 3 runs (67 atoms): 354 to 946 s each on 8 vCPUs (AMD EPYC).", "r²SCAN+rVV10 relaxation, 3 runs (67 atoms): 304 to 413 s each on 8 vCPUs (AMD EPYC).", "r²SCAN+rVV10 forces at displaced structures, for vibrations, in the DFT code (67 atoms): 1,489 s on 8 vCPUs (AMD EPYC).", "r²SCAN+rVV10 single point, 3 runs (67 atoms): 334 to 776 s each on 8 vCPUs (AMD EPYC).", "rev-vdW-DF2 relaxation, 2 runs (67 atoms): 81 to 136 s each on 8 vCPUs (AMD EPYC).", "rev-vdW-DF2 single point, 2 runs (67 atoms): 108 to 112 s each on 8 vCPUs (AMD EPYC).", "vdW-DF2 relaxation, 2 runs (67 atoms): 156 to 355 s each on 8 vCPUs (AMD EPYC).", "vdW-DF2 single point, 2 runs (67 atoms): 106 to 158 s each on 8 vCPUs (AMD EPYC).", "RPBE relaxation, 2 runs (67 atoms): 73 to 89 s each on 8 vCPUs (AMD EPYC).", "RPBE single point, 2 runs (67 atoms): 99 to 108 s each on 8 vCPUs (AMD EPYC)."]}